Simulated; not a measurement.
{"title": "Oxidant's insertion, on hydroxylated monoclinic HfO₂(-111), with 2.3 terminal OH and 2.3 bridging OH per nm²: first Hf(NEtMe)₄ binds at O–H and loses NEtMe as HNEtMe; and in this step O₃ enters a C–H bond of the grafted group's NEtMe", "sort": "oxidant's insertion", "process": "Steps of this sort occur in a co-reactant's half-cycle of atomic layer deposition. These molecules and this surface are one of many combinations that were calculated for comparison, and need not be a working process.", "equation": "O–Hf(NEtMe)₃* + O₃ → O–Hf(NEtMe)₂(NMeCHMe–OOOH)*", "notation": "A star marks what is bound to the surface. The atoms before a grafted atom count the surface's hydrogens that its ligands have taken, and it may be bonded to more. NEtMe is ethylmethylamido.", "surface": "hydroxylated monoclinic HfO₂(-111), with 2.3 terminal OH and 2.3 bridging OH per nm², carrying the product of O–H* + Hf(NEtMe)₄ → O–Hf(NEtMe)₃* + HNEtMe. Its Hf atom is bonded to two O of the face's own", "molecules": ["Hf(NEtMe)₄, tetrakis(ethylmethylamido)hafnium (TEMAH)", "O₃, ozone"], "series": [{"series": "on several surfaces: first Hf(NEtMe)₄ binds at X–H and loses NEtMe as HNEtMe; and in this step O₃ enters a C–H bond of the grafted group's NEtMe", "what_changes": "the surface", "here": "hydroxylated monoclinic HfO₂(-111), with 2.3 terminal OH and 2.3 bridging OH per nm²"}, {"series": "on hydroxylated monoclinic HfO₂(-111), with 2.3 terminal OH and 2.3 bridging OH per nm²: first HfL₄ binds at O–H and loses L as HL; and in this step O₃ enters a C–H bond of the grafted group's L", "what_changes": "the ligand L", "here": "NEtMe"}], "method": {"slab": "The slab was cut from the bulk crystal, with 3 trilayers, of which the lowest is held. Water was split on it, at places that were sought with the learned potential PET-MAD and ranked in r²SCAN+rVV10. Its back has the same ending, which is held too. The cell has r²SCAN+rVV10's own lattice constants. A terminal OH can lean over to bridge two Hf at almost no change of energy, so an adsorbate can move it. On the like face of ZrO₂ every OH is bridging. For this record DFT relaxed all but the 45 held atoms of the slab's 162 (Hf₃₇C₉H₃₅N₃O₇₈), in a periodic cell of 11.87 by 12.09 Å at 114° (1.31 nm²) that is 30 Å high.", "dft": "Plane-wave PAW DFT in our DFT code, with a cutoff of 540 eV (around which the plane waves fade out), the Γ point alone, Gaussian smearing of 0.01 eV and a dipole correction. Each gas is one molecule in a box, at the same cutoff. Structures were converged on r²SCAN+rVV10's own forces, to 0.03 eV/Å unless a doubt says otherwise, by our optimiser, in which a learned potential only chooses the next point. Each energy is then a single point with a search for lower electronic states, magnetic ones included. The values in HSE06-D3(BJ), rev-vdW-DF2 and RPBE are such single points on r²SCAN+rVV10's structures, and not those methods' own minima or saddles. RPBE has no dispersion term, so can put a state that dispersion binds, as it does a large adsorbed molecule, far too high.", "search": "Paths were searched with the potential PET-MAD (PET-MAD-S 1.6, learned from r²SCAN without spin), with D3(BJ) added. From 6 choices of reacting atoms it relaxed 272 poses with the bonds half made, tried to climb from 35 of them to saddles, and drove the bonds from 20 other starts, and found 9 paths, repeats included. The choices were of these sorts: at a CH₂ bonded to one C and one N; at a CH₂ bonded to one C, one Hf and one N. A second learned potential made 150 further searches for saddles and relaxed 200 poses of the adsorbed gas. 4 of the lowest paths were then tried in DFT. The record gives one that runs downhill from the gas if there is one, and otherwise the lowest, preferring those without side reactions. Each saddle has a negative curvature in DFT, and was followed down on both sides. A lower path, or another reaction altogether, may exist. Any barrier between the gas and the path's start wasn't searched for in DFT.", "zero_point_terms": "They are harmonic, from the vibrations of 11 atoms at and around the reacting bonds, with all the others held. Each is for r²SCAN+rVV10's own states, and needn't suit a method whose value is between others."}, "known_errors": ["This sort of step hasn't been checked against measurements. Where 17 of our saddles' energies from the gas were set against experiments, mostly for small molecules on silicon and metals, r²SCAN+rVV10 was off by 0.38 eV on average (70% of their mean size), and too low in 16. On the same structures the error was 0.30 eV (55%) in rev-vdW-DF2, 0.28 eV (51%) in RPBE.", "In 97 random steps of this kind, searched with one potential, a second search with twice the tries found a path more than 0.1 eV lower, or one with no barrier, in 16, where barriers averaged 0.9 eV. Three slower ones hadn't ended, and neither search can find a mechanism that wasn't among its routes.", "On our structures, mostly of non-metals, VASP's single points repeated 133 of r²SCAN+rVV10's barriers to 0.008 eV on average (1% of their mean size), and 159 reaction energies to 0.012 eV (1%). A finer k-mesh moved such values by under 0.01 eV on average (under 1%), and by 0.17 eV at most.", "Energies are electronic ones, extrapolated to no smearing, with no zero-point, thermal or entropy terms and no spin–orbit coupling. They hold for this slab and coverage, and the slab's size wasn't varied for this case."], "doubts": ["Ozone is partly a diradical, which one determinant describes poorly, so its barriers are less sure than the others'.", "Some of these results are doubtful; see the notes after them."], "reacting_bonds": {"site_and_mechanism": "at a CH₂ bonded to one C and one N", "bonds_to_form": ["C152–O163", "H158–O165"], "bonds_to_break": ["C152–H158"]}, "outcome": "Two saddles were found on the path.", "values": [{"quantity": "barrier", "definition": "The energy of saddle 2 less that of intermediate 2. It's the path's largest rise from a minimum to a later saddle.", "eV": {"r²SCAN+rVV10": 0.79, "HSE06-D3(BJ)": 0.85, "rev-vdW-DF2": 0.76, "RPBE": 0.85}, "agreement": "The slab's 3 methods with dispersion span 0.09 eV, or 11% of r²SCAN+rVV10's value.", "zero_point_term_to_add_eV": {"r²SCAN+rVV10": -0.01}}, {"quantity": "saddle's energy from the gas", "definition": "The energy of saddle 1 less that of the reactants apart. It's negative where the saddle lies below the gas's level.", "eV": {"r²SCAN+rVV10": -1.11, "HSE06-D3(BJ)": -0.67, "rev-vdW-DF2": -0.9, "RPBE": -0.06}, "agreement": "The slab's 3 methods with dispersion agree on the sign, and span 0.44 eV, or 40% of r²SCAN+rVV10's value. RPBE, without dispersion, has the same sign as r²SCAN+rVV10.", "zero_point_term_to_add_eV": {"r²SCAN+rVV10": -0.02}}, {"quantity": "reverse barrier", "definition": "The energy of saddle 1 less that of the path's end. It's the largest such rise on the way back from the path's end.", "eV": {"r²SCAN+rVV10": 1.65, "HSE06-D3(BJ)": 1.92, "rev-vdW-DF2": 1.53, "RPBE": 1.41}, "agreement": "The slab's 3 methods with dispersion span 0.39 eV, or 24% of r²SCAN+rVV10's value.", "zero_point_term_to_add_eV": {"r²SCAN+rVV10": -0.15}}, {"quantity": "adsorption energy, with the surface already a radical", "definition": "The energy of the adsorbed complex less that of the reactants apart. In that state the surface already has unpaired spins, so the gas isn't merely adsorbed. Only places near the reacting sites were searched.", "eV": {"r²SCAN+rVV10": -1.76, "HSE06-D3(BJ)": -1.33, "rev-vdW-DF2": -1.34, "RPBE": -0.6}, "agreement": "The slab's 3 methods with dispersion agree on the sign, and span 0.43 eV, or 24% of r²SCAN+rVV10's value. RPBE, without dispersion, has the same sign as r²SCAN+rVV10.", "zero_point_term_to_add_eV": {"r²SCAN+rVV10": 0.05}}, {"quantity": "reaction energy", "definition": "The energy of the path's end less that of the reactants apart. It's negative where the step releases energy. The product is the minimum in which this path ends, and may not be the lowest.", "eV": {"r²SCAN+rVV10": -2.76, "HSE06-D3(BJ)": -2.6, "rev-vdW-DF2": -2.43, "RPBE": -1.47}, "agreement": "The slab's 3 methods with dispersion agree on the sign, and span 0.33 eV, or 12% of r²SCAN+rVV10's value. RPBE, without dispersion, has the same sign as r²SCAN+rVV10.", "zero_point_term_to_add_eV": {"r²SCAN+rVV10": 0.12}}, {"quantity": "reaction energy to the lowest product found", "definition": "The same equation's energy, to the lowest product of a separate search over sites and conformers, which a learned potential proposed and DFT relaxed. No path to that product was calculated. This case's series take this value. Its route or site, before it relaxed: at a CH₂ bonded to one C and one N. In it C140 is bonded to H147, N141, O163 and C139; H146 is bonded to O165; O163 is bonded to O164, C140 and Hf106; O165 is bonded to H146 and O164.", "eV": {"r²SCAN+rVV10": -3.13, "HSE06-D3(BJ)": -2.92, "rev-vdW-DF2": -2.71, "RPBE": -1.61}, "agreement": "The slab's 3 methods with dispersion agree on the sign, and span 0.42 eV, or 13% of r²SCAN+rVV10's value. RPBE, without dispersion, has the same sign as r²SCAN+rVV10."}], "rate_constants": {"about": "log₁₀ of rates in s⁻¹ over one saddle at one site, by harmonic transition-state theory. Each takes its method's energies, and r²SCAN+rVV10's quantum vibrations of the atoms that the zero-point terms cover, with those under 50 cm⁻¹ raised to that. The spread is that of the methods with dispersion. It isn't the whole error, since tunnelling, other paths, anharmonic motion and the other atoms' entropy are left out. None is given where a barrier is too low for the theory, or from a molecule that the method binds by under 3kT. They haven't been checked against measurements, and aren't rates of growth or etching.", "tables": [{"of": "From intermediate 2 over saddle 2.", "rates": [{"celsius": 100, "log10_per_second": {"r²SCAN+rVV10": 1.9, "HSE06-D3(BJ)": 1.1, "rev-vdW-DF2": 2.2, "RPBE": 1.0}, "spread_in_decades": 1.1}, {"celsius": 200, "log10_per_second": {"r²SCAN+rVV10": 4.1, "HSE06-D3(BJ)": 3.4, "rev-vdW-DF2": 4.3, "RPBE": 3.4}, "spread_in_decades": 0.9}, {"celsius": 300, "log10_per_second": {"r²SCAN+rVV10": 5.5, "HSE06-D3(BJ)": 5.0, "rev-vdW-DF2": 5.7, "RPBE": 5.0}, "spread_in_decades": 0.7}, {"celsius": 400, "log10_per_second": {"r²SCAN+rVV10": 6.5, "HSE06-D3(BJ)": 6.1, "rev-vdW-DF2": 6.7, "RPBE": 6.1}, "spread_in_decades": 0.6}]}, {"of": "Backwards from the path's end over saddle 1.", "rates": [{"celsius": 100, "log10_per_second": {"r²SCAN+rVV10": -7.5, "HSE06-D3(BJ)": -11.2, "rev-vdW-DF2": -5.8, "RPBE": -4.3}, "spread_in_decades": 5.4}, {"celsius": 200, "log10_per_second": {"r²SCAN+rVV10": -3.1, "HSE06-D3(BJ)": -6.0, "rev-vdW-DF2": -1.8, "RPBE": -0.5}, "spread_in_decades": 4.2}, {"celsius": 300, "log10_per_second": {"r²SCAN+rVV10": -0.2, "HSE06-D3(BJ)": -2.6, "rev-vdW-DF2": 0.9, "RPBE": 1.9}, "spread_in_decades": 3.5}, {"celsius": 400, "log10_per_second": {"r²SCAN+rVV10": 1.8, "HSE06-D3(BJ)": -0.2, "rev-vdW-DF2": 2.8, "RPBE": 3.6}, "spread_in_decades": 3.0}]}]}, "notes": ["Where two minima follow each other on the path, the saddle between them wasn't located. They can differ in conformation or in bonding."], "states": {"about": "All of these are r²SCAN+rVV10's, unless a key names another method. An atom's number is its place in the cell, and a bonded neighbour is any atom within about 1.3 times the sum of the covalent radii, which at a saddle can be a mere contact. Energies count from the surface before the step, with any arriving gas far away. An imaginary wavenumber is from DFT's curvature along a direction that the optimiser's model gave, so its size is a lower limit. Atoms' moments are Hirshfeld's. A slab's gap and edges are those of the whole thin slab at its k-points, surface states and underside included, so they aren't the material's own. Where a molecule has no bound empty level, its LUMO is a state of its box. The dipole is the whole cell's, and is positive where its positive end is on top.", "in_order": [{"state": "the surface before the step", "is": "a minimum", "lengths_Å": {"C152–H158": 1.1}, "bonded_neighbours_Å": {"C152": "H158 1.10, H159 1.10, N153 1.46, C151 1.53", "H158": "C152 1.10"}, "bader_charges_e": {"C152": 0.4, "H158": -0.02}, "gap_eV": {"r²SCAN+rVV10": 3.39, "HSE06-D3(BJ)": 4.38}, "band_edges_from_the_vacuum_eV": {"r²SCAN+rVV10": {"highest_filled": -4.95, "lowest_empty": -1.55}, "HSE06-D3(BJ)": {"highest_filled": -5.55, "lowest_empty": -1.18}}, "dipole_e_Å": 0.48}, {"state": "the arriving gas", "is": "a molecule of O₃", "bonded_neighbours_Å": {"O163": "O164 1.27", "O165": "O164 1.27"}, "bader_charges_e": {"O163": -0.1, "O165": -0.1}, "moments_muB": {"molecule": 0.0, "O163": 0.34, "O165": -0.34}, "homo_lumo_gap_eV": {"r²SCAN+rVV10": 2.37, "HSE06-D3(BJ)": 4.42}}, {"state": "the adsorbed complex", "is": "a minimum off the path, the lowest that was found with the gas whole, which may lie at another site", "energy_eV": -1.76, "lengths_Å": {"O163–Hf108": 2.21, "O165–Hf108": 2.57}, "bonded_neighbours_Å": {"Hf108": "8 O at 2.08 to 2.57", "O163": "O164 1.39, Hf108 2.21", "O165": "O164 1.31, Hf108 2.57"}, "bader_charges_e": {"Hf108": 2.75, "O163": -0.54, "O165": -0.34, "sum over the atoms from the gas": -0.81}, "moments_muB": {"cell": -2.0, "N153": -0.55, "O165": -0.41, "O164": -0.38, "N141": -0.16}, "gap_eV": {"r²SCAN+rVV10": 0.84, "HSE06-D3(BJ)": 1.65}, "dipole_e_Å": 1.09, "other_bonds_since_the_reactants": "Hf108–O163 and Hf108–O165 formed, and Hf100–N141 parted"}, {"state": "the path's start", "is": "a minimum", "energy_eV": -1.19, "lengths_Å": {"C152–O163": 3.16, "H158–O165": 2.52, "C152–H158": 1.1}, "other_bonds_since_the_reactants": "Hf126–O163 formed"}, {"state": "saddle 1", "is": "a saddle", "energy_eV": -1.11, "lengths_Å": {"C152–O163": 3.06, "H158–O165": 1.59, "C152–H158": 1.16}, "angles_deg": {"H158–C152–O163": 61, "C152–H158–O165": 152}, "imaginary_wavenumber_per_cm": 376, "bonded_neighbours_Å": {"C152": "H159 1.10, H158 1.16, N153 1.40, C151 1.52", "H158": "C152 1.16", "O163": "O164 1.46, Hf126 2.17", "O165": "O164 1.28"}, "bader_charges_e": {"C152": 0.36, "H158": 0.18, "O163": -0.61, "O165": -0.23, "sum over the atoms from the gas": -0.8}, "moments_muB": {"cell": 0.0, "N153": 0.49, "O165": -0.34, "O164": -0.27}, "gap_eV": {"r²SCAN+rVV10": 1.21, "HSE06-D3(BJ)": 2.22}, "dipole_e_Å": 0.83, "other_bonds_since_the_reactants": "Hf126–O163 formed"}, {"state": "intermediate 1", "is": "a minimum", "energy_eV": -2.58, "lengths_Å": {"C152–O163": 3.24, "H158–O165": 0.97, "C152–H158": 2.5}, "other_bonds_since_the_reactants": "Hf126–O163 formed"}, {"state": "intermediate 2", "is": "a minimum", "energy_eV": -2.68, "lengths_Å": {"C152–O163": 3.18, "H158–O165": 0.97, "C152–H158": 4.99}, "bonded_neighbours_Å": {"C152": "H159 1.10, N153 1.28, C151 1.48", "H158": "O165 0.97", "O163": "O164 1.44, Hf126 2.15", "O165": "H158 0.97, O164 1.44"}, "bader_charges_e": {"C152": 0.75, "H158": 0.58, "O163": -0.66, "O165": -0.58, "sum over the atoms from the gas": -1.34}, "gap_eV": {"r²SCAN+rVV10": 2.78, "HSE06-D3(BJ)": 4.02}, "dipole_e_Å": 0.93, "other_bonds_since_the_reactants": "Hf126–O163 formed"}, {"state": "saddle 2", "is": "a saddle", "energy_eV": -1.9, "lengths_Å": {"C152–O163": 1.93, "H158–O165": 0.98, "C152–H158": 4.11}, "angles_deg": {"H158–C152–O163": 24, "C152–H158–O165": 73}, "imaginary_wavenumber_per_cm": 215, "bonded_neighbours_Å": {"C152": "H159 1.10, N153 1.34, C151 1.49, Hf126 2.85", "H158": "O165 0.98", "O163": "O164 1.46, Hf126 2.49", "O165": "H158 0.98, O164 1.42"}, "bader_charges_e": {"C152": 0.7, "H158": 0.59, "O163": -0.57, "O165": -0.57, "sum over the atoms from the gas": -1.23}, "gap_eV": {"r²SCAN+rVV10": 3.79, "HSE06-D3(BJ)": 4.93}, "dipole_e_Å": 0.6, "other_bonds_since_the_reactants": "Hf126–O163 formed"}, {"state": "the path's end", "is": "a minimum", "energy_eV": -2.76, "lengths_Å": {"C152–O163": 1.46, "H158–O165": 0.99, "C152–H158": 4.01}, "bonded_neighbours_Å": {"C152": "H159 1.10, N153 1.43, O163 1.46, C151 1.52", "H158": "O165 0.99", "O163": "C152 1.46, O164 1.52, Hf126 2.39", "O165": "H158 0.99, O164 1.39"}, "bader_charges_e": {"C152": 0.81, "H158": 0.62, "O163": -0.65, "O165": -0.55, "sum over the atoms from the gas": -1.27}, "gap_eV": {"r²SCAN+rVV10": 3.26, "HSE06-D3(BJ)": 4.43}, "dipole_e_Å": 0.43, "other_bonds_since_the_reactants": "Hf126–O163 formed"}]}, "structures": {"about": "Positions in Å of the reacting groups and the atoms that hold them, with the vacuum along +z. The slab is periodic in its plane, so two bonded atoms may be printed a cell apart. The minima and saddles are r²SCAN+rVV10's.", "the path's start": "Hf126 -2.13 8.79 17.57; C151 -4.84 9.95 19.61; C152 -3.71 9.48 20.51; N153 -2.45 9.15 19.88; H158 -4.03 8.58 21.05; H159 -3.50 10.23 21.29; O163 -3.73 7.45 18.10; O164 -3.63 6.60 19.32; O165 -4.75 6.46 19.88", "saddle 1": "Hf126 -2.13 8.79 17.58; C151 -4.75 10.16 19.73; C152 -3.70 9.39 20.51; N153 -2.45 9.15 19.92; H158 -4.15 8.33 20.66; H159 -3.59 9.76 21.54; O163 -3.73 7.44 18.16; O164 -3.34 6.78 19.40; O165 -4.30 6.80 20.25", "saddle 2": "Hf126 -2.11 8.71 17.58; C151 -5.10 9.17 19.45; C152 -3.86 8.42 19.82; N153 -2.64 8.97 19.73; H158 -5.00 5.02 17.83; H159 -4.01 7.69 20.63; O163 -3.87 7.14 18.39; O164 -3.98 5.90 19.16; O165 -4.15 4.82 18.25", "the path's end": "Hf126 -2.09 8.70 17.64; C151 -4.39 9.07 20.54; C152 -3.25 8.13 20.21; N153 -2.03 8.75 19.77; H158 -5.14 5.66 17.68; H159 -3.08 7.43 21.05; O163 -3.51 7.35 19.01; O164 -4.99 7.04 18.89; O165 -5.09 5.67 18.67"}, "notes_on_the_results": {"doubts": ["The path's start lies 0.57 eV above the adsorbed complex. No path up to it was converged, so a higher saddle may lie there. Or a much easier way may start from that complex.", "In the adsorbed complex the surface's own atoms have moments of 1.0 μB in all, where they had almost none. So an electron has already passed, or a bond has opened, and any value that counts from that state isn't from the unreacted gas.", "By the adsorbed complex, Hf100–N141 parted too. The equation doesn't show that, and the energies include it.", "Another proposed path, which might be lower, came to nothing in DFT. The path has a hump, at which no saddle was found.", "One of the potential's lowest adsorbed complexes reacted as DFT relaxed it, by this step or another, so there may be a way with no barrier, or a deeper well before the saddle.", "The total spin changes between the reactants apart and the path's start. The crossing between the spin states wasn't calculated, and may lie higher or slow the step.", "The total spin changes between the path's start and saddle 1. The crossing between the spin states wasn't calculated, and may lie higher or slow the step.", "The total spin changes between the reactants apart and the adsorbed complex. The crossing between the spin states wasn't calculated, and may lie higher or slow the step.", "The barrier counts from intermediate 2, in which a bond has already changed, and which lies 0.92 eV below the whole adsorbed gas.", "The single point of the path's start has a force of 0.12 eV/Å, where the run that made its structure had 0.03.", "The program warned of the electronic state or energy of the path's start (changed order).", "The program warned of the electronic state or energy of the adsorbed complex (uncompensated moments)."]}, "run_times": ["search for the lowest product with the learned potential PET-MAD and D3(BJ), 2 runs (165 to 175 atoms): 945 to 1,276 s each on 16 vCPUs (AMD EPYC).", "first guesses at the step's saddles with the learned potential PET-MAD and D3(BJ), 2 runs (165 to 175 atoms): 739 to 955 s each on 16 vCPUs (AMD EPYC, Intel Xeon).", "relaxations with a learned potential, and not DFT, 3 runs (162 to 165 atoms): 39 to 66 s each on one shared H100.", "checks of the proposed structures with the learned potential PET-MAD and D3(BJ), 3 runs (165 to 175 atoms): 36 to 829 s each on 8 vCPUs (AMD EPYC, Intel Xeon).", "r²SCAN+rVV10 relaxation in our DFT code, with the learned potential PET-MAD choosing the steps, 14 runs (126 to 165 atoms): 44 to 1,353 s each on 16 vCPUs (AMD EPYC).", "r²SCAN+rVV10 single point in our DFT code, with a search for lower electronic states, 20 runs (126 to 165 atoms): 99 to 644 s each on 16 vCPUs (AMD EPYC, Intel Xeon).", "r²SCAN+rVV10 relaxation of a molecule in our DFT code, with the learned potential PET-MAD choosing the steps (49 atoms): 60 s on 16 vCPUs (AMD EPYC).", "r²SCAN+rVV10 single point of a molecule in our DFT code, with a search for lower electronic states (49 atoms): 68 s on 16 vCPUs (AMD EPYC).", "search for the step's paths with the learned potential PET-MAD and D3(BJ) (165 atoms): 10,825 s on 16 vCPUs (AMD EPYC).", "searches for saddles and their ends with a learned potential, and not DFT, 3 runs (165 atoms): 27 to 773 s each on one shared H100.", "turning groups about their bonds, with no energies: 8 s on 4 vCPUs (AMD EPYC).", "r²SCAN+rVV10 relaxation of a molecule in our DFT code, with the learned potential PET-MAD choosing the steps, 2 runs (3 atoms): 18 to 55 s each on 8 vCPUs (AMD EPYC).", "r²SCAN+rVV10 single point of a molecule in our DFT code, with a search for lower electronic states, 2 runs (3 atoms): 31 to 55 s each on 8 vCPUs (AMD EPYC).", "r²SCAN+rVV10 search for saddles and their ends in our DFT code, with the learned potential PET-MAD choosing the steps (165 atoms): 18,156 s on 16 vCPUs (AMD EPYC).", "rev-vdW-DF2 single point in our DFT code, with a search for lower electronic states, 2 runs (162 to 165 atoms): 94 to 97 s each on 16 vCPUs (AMD EPYC).", "RPBE single point in our DFT code, with a search for lower electronic states, 2 runs (162 to 165 atoms): 74 to 89 s each on 16 vCPUs (AMD EPYC).", "HSE06-D3(BJ) single point in our DFT code, with a search for lower electronic states, 2 runs (162 to 165 atoms): 23 to 24 s each on one H200.", "ωB97M-V single point in our DFT code, with a search for lower electronic states (165 atoms): 48 s on one H200.", "rev-vdW-DF2 single point of a molecule in our DFT code, with a search for lower electronic states (3 atoms): 19 s on 8 vCPUs (AMD EPYC).", "RPBE single point of a molecule in our DFT code, with a search for lower electronic states (3 atoms): 10 s on 8 vCPUs (AMD EPYC).", "HSE06-D3(BJ) single point of a molecule in our DFT code, with a search for lower electronic states (3 atoms): 12 s on 8 vCPUs (AMD EPYC).", "rev-vdW-DF2 single points on 5 structures in our DFT code, with a search for lower electronic states (165 atoms): 857 s on 16 vCPUs (AMD EPYC).", "RPBE single points on 5 structures in our DFT code, with a search for lower electronic states (165 atoms): 745 s on 16 vCPUs (AMD EPYC).", "HSE06-D3(BJ) single points on 5 structures in our DFT code, with a search for lower electronic states (165 atoms): 99 s on one H200.", "r²SCAN+rVV10 force constants by finite differences in our DFT code, 6 runs (162 to 165 atoms): 840 to 7,177 s each on 16 vCPUs (AMD EPYC, Intel Xeon).", "r²SCAN+rVV10 force constants by finite differences in our DFT code (3 atoms): 103 s on 8 vCPUs (AMD EPYC)."]}